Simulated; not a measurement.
{"formula": "ZnFe2(SO4)4·14H2O", "space_group": "P-1", "property": "refractive index and optical absorption", "method": {"name": "r²SCAN+U+rVV10 by independent particles, moved to HSE06's gap, without excitons, local fields, phonons or spin–orbit coupling", "program": "dft", "known_error": "We have no test on magnets, and in our tests on 54 other crystals with direct gaps over 1.2 eV, it missed the refractive index measured below the gap by 3% on average."}, "notes": ["In a magnet one shift for all transitions is crude, and those within an ion's own shell, which colour many such crystals, are missing.", "The onsets share the error of HSE06's gap. In our tests on 44 magnetic insulators of 3d metals, HSE06 missed the measured gap, mostly an edge of absorption, by 0.7 eV on average, and was usually too wide.", "Coordinates of k are in the reciprocal axes of the conventional cell.", "The remaining notes are on the crystal's structure and ground state.", "In our tests on oxides, the gap in r²SCAN with a U missed measured ones by 0.5 eV on average, and was about as often too wide as too narrow.", "r²SCAN+U+rVV10 can choose the wrong magnetic order, or give one to a crystal that really has none."], "caution": "The crystal's structure or ground state is in some doubt; see the notes after the results.", "values": {"refractive_index_at_long_wavelengths": 1.58, "electronic_permittivity": 2.49, "refractive_index_at_589_nm": 1.6, "refractive_index_at_589_nm_by_polarisation": {"at 46° from a": 1.57, "at 49° from b": 1.6, "at 48° from b": 1.63}, "birefringence_at_long_wavelengths": 0.045, "birefringence_at_589_nm": 0.053, "abbe_number": 36, "onset_of_direct_absorption_at_1_per_μm_eV": 3.83, "onset_above_band_gap_eV": 0.07, "onset_of_direct_absorption_at_10_per_μm_eV": 4.14, "direct_absorption_at_589_nm_per_μm": 0, "efficiency_of_an_ideal_solar_cell_0.5_μm_thick_by_direct_absorption_percent": 0.2}, "measured": ["Measured: refractive index 1.578 (lishizhenite, at 589 nm, greatest principal value).", "Measured: refractive index 1.568 (lishizhenite, at 589 nm, middle principal value)."], "structure": {"cell": {"a": 6.355, "b": 6.267, "c": 14.896, "alpha": 87.03, "beta": 91.93, "gamma": 79.75}, "sites": [["Zn", "1a", 0, 0, 0], ["Fe", "2i", 0.3979, 0.3483, 0.3168], ["H", "2i", -0.0007, 0.7578, 0.1631], ["H", "2i", 0.0241, 0.3801, 0.2341], ["H", "2i", 0.0891, 0.138, 0.2756], ["H", "2i", 0.165, 0.2493, 0.111], ["H", "2i", 0.1901, 0.3444, 0.0119], ["H", "2i", 0.189, 0.3133, 0.4754], ["H", "2i", 0.2269, 0.8206, 0.1454], ["H", "2i", 0.2464, 0.5007, 0.6211], ["H", "2i", 0.2955, 0.9922, 0.6768], ["H", "2i", 0.2858, 0.0822, 0.4432], ["H", "2i", 0.3049, 0.6833, 0.5524], ["H", "2i", 0.3404, 0.7359, 0.9488], ["H", "2i", 0.3912, 0.9693, 0.9236], ["H", "2i", 0.4767, 0.0494, 0.7419], ["S", "2i", 0.0934, 0.7723, 0.3855], ["S", "2i", 0.3714, 0.4019, 0.8378], ["O", "2i", 0.0239, 0.0316, 0.665], ["O", "2i", 0.0542, 0.3614, 0.5779], ["O", "2i", 0.0754, 0.8494, 0.1262], ["O", "2i", 0.1009, 0.2699, 0.0505], ["O", "2i", 0.1713, 0.4126, 0.7829], ["O", "2i", 0.1484, 0.2585, 0.2453], ["O", "2i", 0.2303, 0.8338, 0.4583], ["O", "2i", 0.2348, 0.6448, 0.3206], ["O", "2i", 0.2933, 0.2388, 0.4352], ["O", "2i", 0.3151, 0.8877, 0.9644], ["O", "2i", 0.3348, 0.455, 0.9307], ["O", "2i", 0.3451, 0.6025, 0.6113], ["O", "2i", 0.4522, 0.9672, 0.6884], ["O", "2i", 0.4939, 0.5672, 0.7989], ["O", "2i", 0.5006, 0.1809, 0.8336]], "relaxed_in": "r²SCAN+U+rVV10 (U = 2.5 eV on Fe)", "starting_structure": "a calculated one from the Materials Project"}, "ground_state": {"method": "r²SCAN+U+rVV10", "program": "dft", "energy_above_hull_meV_per_atom": 1, "magnetic_order": "antiferromagnetic", "kind_of_order_is_decided_in_this_method": false}, "notes_on_the_results": {"notes": ["Every transition is moved up by 1.20 eV, which makes the least direct gap 3.76 eV, as in HSE06. That is also its band gap.", "The transition across r²SCAN+U+rVV10's least direct gap, at the zone-boundary point k = (0.5, 0.5, 0), is forbidden or nearly so: its Kane energy 2|p|²/m is under 0.01 eV. No transition at that point up to 3.0 eV higher has a mean Kane energy of 1 eV.", "Some polarisation reaches 1 per μm at 3.82 eV, and at 3.96 eV all of them do, a spread of 0.15 eV. The first polarisation lies at 33° from c and the last at 37° from a, 86° apart.", "Up to 11 eV, the mean ε₂, smoothed by 0.1 eV, has peaks of 0.85 at 4.3 eV, 1.1 at 5.4 eV and 0.37 at 7.2 eV.", "The remaining notes are on the crystal's structure and ground state.", "The magnetic order is undecided, since the lowest states are too close to rank with confidence."]}, "run_times": {"this_property": ["HSE06 single point with band energies (65 atoms, 16 k-points, bands at 4 k-points, spin-polarised): 86 s on 32 vCPUs (AMD EPYC).", "r²SCAN+U+rVV10 single point with independent-particle optics (65 atoms, 72 k-points, 296 bands, k·p interpolation between the k-points, spin-polarised): 5.9 min on 16 vCPUs (AMD EPYC).", "r²SCAN+U+rVV10 single point with independent-particle optics (65 atoms, 72 k-points, 1 k-point for the optics, 99 empty bands, spin-polarised): 5.4 min on 16 vCPUs (AMD EPYC).", "Together these used 3.8 vCPU-hours."]}}